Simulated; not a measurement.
{"formula": "BaIn2P2", "space_group": "P2_1/c", "property": "band gap", "method": {"name": "HSE06, without phonons or spin–orbit coupling, but for the values that name the coupling", "program": "dft", "known_error": "In our tests on 150 semiconductors to which it gave 1 to 4 eV, HSE06 missed the measured gap by 0.3 eV on average, and was up to about 1 eV too narrow in ionic ones."}, "notes": ["HSE06's band edges were sought on its k-mesh, at points where the ground state's bands lie at or near their edges, and where its own levels pointed to a narrower gap. So a place that symmetry doesn't fix is usually taken from those bands, and is only rough.", "Coordinates of k are in the reciprocal axes of the conventional cell."], "structure": {"cell": {"a": 7.562, "b": 10.301, "c": 7.873, "beta": 116.52}, "sites": [["Ba", "4e", 0.0803, 0.1039, 0.2671], ["In", "4e", 0.425, 0.7124, 0.8781], ["In", "4e", 0.4316, 0.0106, 0.76], ["P", "4e", 0.2038, 0.6769, 0.0461], ["P", "4e", 0.2802, 0.1174, 0.9646]], "relaxed_in": "r²SCAN+rVV10", "starting_structure": "a guess, made by putting other elements into another crystal's structure, and relaxing or resizing it with learned potentials"}, "values": {"band_gap_eV": 1.68, "gap_type": "indirect", "valence_top_at": "near k = (0.18, 0.24, −0.18)", "conduction_bottom_at": "near k = (0.36, 0, −0.04)", "least_direct_gap_eV": 1.82, "least_direct_gap_at": "near k = (0.23, 0.31, −0.13)", "band_gap_with_spin_orbit_eV": 1.67}, "ground_state": {"method": "r²SCAN+rVV10", "program": "dft", "energy_above_hull_meV_per_atom": 35, "band_gap_eV": 1.44, "magnetic_order": "none"}, "notes_on_the_results": {"notes": ["At their nearest, the two edges' k-points lie 0.29 Å⁻¹ apart.", "The gap with spin–orbit coupling is HSE06's, less the 0.01 eV that the coupling takes from the gap in r²SCAN on this structure.", "The remaining notes are on the crystal's structure and ground state.", "The crystal lies 35 meV per atom above another structure of this formula, a measured one (COD 2017325) in space group P2_1/m."]}, "run_times": {"this_property": ["HSE06 single point with band energies (20 atoms, 32 k-points, bands at 7 k-points): 54 s on 32 vCPUs (Intel Xeon).", "r²SCAN single point (20 atoms, 3×3×3 k-mesh): 21 s on 4 vCPUs (Intel Xeon).", "r²SCAN single point (20 atoms, 90 k-points): 23 s on 16 vCPUs (Intel Xeon).", "r²SCAN single point with band energies, 5 runs (20 atoms, 3×3×3 k-mesh): from 12 s (bands at 15 k-points) to 22 s (bands at 60 k-points) on 16 vCPUs, summing to 84 s.", "r²SCAN+SOC single point with band energies (20 atoms, 3×3×3 k-mesh, with a search for the band edges over many further k-points): 18 s on 16 vCPUs (AMD EPYC).", "Together these used 64 vCPU-minutes.", "Of these, the runs added for a study of the band edges with spin–orbit coupling (methods run: r²SCAN, r²SCAN+SOC) used 35 vCPU-minutes.", "A calculation may also rest on runs that weren't added for it."]}}